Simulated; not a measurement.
{"formula": "KAuZrS3", "space_group": "P2_1/m", "property": "refractive index and optical absorption", "method": {"name": "r²SCAN by independent particles, moved to HSE06's gap, without excitons, local fields, phonons or spin–orbit coupling", "program": "dft", "known_error": "In our tests on 54 crystals with direct gaps over 1.2 eV, it missed the refractive index measured below the gap by 3% on average, while Abbe numbers were about a quarter too high, and absorption near the edge was often only half the measured."}, "notes": ["If p, d or f levels of Au form a band edge, spin–orbit coupling mixes them, which can shrink the spread between polarisations.", "Coordinates of k are in the reciprocal axes of the conventional cell."], "caution": "Some of these results are doubtful; see the notes after them.", "structure": {"cell": {"a": 8.468, "b": 3.735, "c": 9.56, "beta": 108.76}, "sites": [["K", "2e", 0.2127, 0.25, 0.2335], ["Au", "2e", 0.116, 0.25, 0.541], ["Zr", "2e", 0.6793, 0.25, 0.1562], ["S", "2e", 0.1235, 0.25, 0.8607], ["S", "2e", 0.5455, 0.25, 0.8689], ["S", "2e", 0.6917, 0.25, 0.4271]], "relaxed_in": "r²SCAN", "starting_structure": "a calculated one from the Alexandria database"}, "values": {"refractive_index_at_long_wavelengths": 3.57, "electronic_permittivity": 12.8, "refractive_index_at_589_nm": 2.77, "refractive_index_at_589_nm_by_polarisation": {"along b": 2.67, "at 36° from a": 2.82, "at 17° from c": 2.91}, "birefringence_at_long_wavelengths": 2.184, "birefringence_at_589_nm": 0.24, "abbe_number": null, "onset_of_direct_absorption_at_1_per_μm_eV": 0.54, "onset_above_band_gap_eV": 0.04, "onset_of_direct_absorption_at_10_per_μm_eV": 0.69, "direct_absorption_at_589_nm_per_μm": 15, "efficiency_of_an_ideal_solar_cell_0.5_μm_thick_by_direct_absorption_percent": 14.6}, "ground_state": {"method": "r²SCAN", "program": "dft", "energy_above_hull_meV_per_atom": 21, "magnetic_order": "none"}, "notes_on_the_results": {"notes": ["Every transition is moved up by 0.03 eV, which makes the least direct gap 0.54 eV, as in HSE06. The band gap in HSE06 is 0.50 eV, and without phonons nothing is absorbed between the two.", "The transition across r²SCAN's least direct gap, at the zone-boundary point k = (0.5, 0, 0), is allowed: its Kane energy 2|p|²/m is 1.30 eV, as a mean over polarisations.", "Some polarisation reaches 1 per μm at 0.54 eV, and at 2.00 eV all of them do, a spread of 1.46 eV. The first polarisation lies along b and the last at 13° from c, 90° apart.", "Up to 8 eV, the mean ε₂, smoothed by 0.1 eV, has peaks of 14 at 0.8 eV, 4.7 at 1.9 eV, 7.9 at 3.5 eV and 9.7 at 5.7 eV.", "Light of 589 nm lies above the direct gap, so the index there is the real part of a complex one, which we haven't tested and which can change fast with the wavelength. The mean index doesn't rise from 656 nm to 486, where it is 2.86 and 2.69, so it has no Abbe number.", "Sunlight (AM1.5G) offers 66.7 mA/cm² above the band gap of 0.50 eV, of which a film 500 nm thick on a mirror, with no reflection at its front, absorbs 64.8. With only the radiative loss of a perfect absorber with that gap, a film's efficiency would be 14.6%.", "Spin–orbit coupling, which is left out, widens the least direct gap by 0.07 eV, and may move the onsets by as much.", "The onsets share the error of HSE06's gap. In our tests on 27 semiconductors to which it gave under 1 eV, HSE06 missed the measured gap by 0.2 eV on average.", "The remaining notes are on the crystal's structure and ground state.", "In r²SCAN, a gap as narrow as this crystal's is often half the real one, or less."]}, "run_times": {"this_property": ["HSE06 single point with band energies (12 atoms, 70 k-points, bands at 2 k-points): 32 s on 16 vCPUs (Intel Xeon).", "r²SCAN single point with independent-particle optics (12 atoms, 120 k-points, 60-point k-mesh for the optics, 121 bands, k·p interpolation between the k-points): 1.8 min on 4 vCPUs (Intel Xeon).", "r²SCAN single point with independent-particle optics (12 atoms, 120 k-points, 1 k-point for the optics, 29 empty bands): 48 s on 4 vCPUs (Intel Xeon).", "Together these used 19 vCPU-minutes."]}}